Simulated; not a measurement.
{"property": "hyperfine couplings of a paramagnetic defect, as ESR and ENDOR would see them", "host": "α-Al₂O₃", "formula": "Al2O3", "defect": "C on a site of O next to La on a site of Al", "symbol": "C_O–La_Al", "charge": 1, "spin_S": "1/2", "method": "Every coupling is calculated by DFT, and not measured, in the plane-wave PAW program VASP 6.6.1 (a patched build), with the tensors as in Szász, Hornos, Marsman and Gali (Phys. Rev. B 88, 075202). Each is under its method's name: the screened hybrid HSE06; DD-PBE0, an unscreened hybrid with a share of 1/ε∞ = 0.322 of exact exchange (with ε∞ from r²SCAN in our DFT code); the meta-GGA r²SCAN; or the GGA PBEsol. With less exact exchange a trapped carrier tends to spread further. The cell has 190 sites, on r²SCAN's lattice from our DFT code, with the Γ point alone, a cutoff of 400 eV and the PAW files Al_GW, C, La_GW and O. The starting structure and the spin came from an earlier search over sites, shapes and spins, in r²SCAN and HSE06 in our DFT code. HSE06 relaxed it at that spin, aiming at forces under 0.05 eV/Å. Each method was then made self-consistent at that one structure and spin, from HSE06's orbitals. The contact term includes VASP's perturbative term for the core's polarisation at C and O, which VASP finds with a GGA's potential in every method. It leaves out the frozen core's polarisation at Al and La. No quadrupole coupling is given for La, as the field gradient there depends too much on the PAW file or on spin–orbit coupling. The calculation is scalar-relativistic, with no spin–orbit coupling, and so has no g shift and no orbital term. It has no vibrations either. Nuclear spins, moments and abundances are from EasySpin's table, after Stone (IAEA INDC(NDS)-0658 and 0650).", "lab_check": "For nuclei other than transition-metal guests' own, the method passed its check against 73 measured couplings of 45 centres: HSE06's median error in a coupling's size was 7%, with 65 within 30%. DD-PBE0's was 7%, r²SCAN's 10% and PBEsol's 19%. HSE06's median error in 16 measured quadrupole couplings' sizes was 8%, and 58 of 71 centres had the point group of their source's model. Signs weren't checked, and many of the measured values were read from abstracts or from others' tables. Another 8 measured centres have no finished calculation.", "known_error": "In tests in HSE06 on a few centres, the largest coupling of the atom with the most spin changed by up to 7% in a cell twice as large (5 centres, in SiC, AlN, Si₃N₄ and HfO₂), by up to 3% with a higher cutoff and finer grids (9 centres), and by under 1% when relaxed further (10). In the first two of those tests, weaker couplings changed by up to 11% and 6%. All of those were at the Γ point. For five more centres in smaller cells of InGaZnO₄, In₂O₃ and ZnO, three of them at a mean-value point, the higher cutoff and finer grids changed none by over 4%. In narrower gaps the spin reaches further, and the errors are larger: for Se⁺ in Si, in PBEsol, 512 sites on a mesh changed the nearest Si's coupling by about 20%, and a weaker one by over a factor of two. Each PAW file was tested on a few small radicals or free ions, against all-electron X2C in PySCF in the same functional, with the coupling's operator by our own code. Each isotope below has VASP's error in a for the worst test with s-like spin, and for the worst with pure p or d spin, whose a comes from polarisation alone, where there was such a test. Those errors are percentages of the all-electron HSE06 value, and a positive one lies on the side away from zero. With p or d spin, much of r²SCAN's and PBEsol's difference from HSE06 in a is this error in the core's treatment, so b and the atoms' spins compare the functionals more fairly. The field gradients weren't tested in that way. Quadrupole couplings of B, Zn, Ga, Ge and In may be somewhat off. Searching 61 defects again, with three times the random moves, found a lower state at 7 of their 183 stable charges (4%).", "definitions": "Couplings are for H = S·A·I, with the state's whole spin S, and include the sign of the isotope's magnetic moment. The isotropic part a is the contact term. The axial part b is half of the dipolar principal value of largest size, so an axial tensor has a + 2b along its axis and a − b across it. At g = 2, 28.0 MHz splits a line by 1 mT. Vzz is the electric field gradient's principal value of largest size, and η is |Vxx − Vyy|/|Vzz|. In the methods other than HSE06, b and Vzz are from the principal values whose axes lie nearest to HSE06's. An atom's spin is the net spin, in electrons, of all the space that is nearer to it than to any other atom, so a vacancy's is shared among its neighbours. The parts by angular momentum are those within its PAW sphere, which misses much of a diffuse orbital and can take in some of a neighbour's. Places are in Å from the defect's middle. They and the axes are in the Cartesian frame of the primitive cell below. A small v is a vacancy.", "notes": ["In the search this charge was never the lowest, at any Fermi level in the gap, so it would be seen only out of equilibrium, as after light or irradiation.", "The quadrupole coupling of Al may be somewhat too small, through its PAW file."], "structure_in_HSE06": {"in_words": "One C lies between the sites, with 1 O at 1.45 Å, 3 Al at 1.94 to 2.26 Å and 1 La at 2.38 Å. One La lies 0.62 Å from a 6-fold site of Al, with 9 O at 2.16 to 2.99 Å and 1 C at 2.38 Å. A 4-fold site of O is empty, 1.07 Å from the C and 1.39 Å from the La. Those two atoms are 2.38 Å apart. Of the host's other atoms, these have drawn apart: Al–O from 1.97 to 2.56 Å.", "atoms_as_element_x_y_z_spin": ["C -0.24 1.11 0.05 0.60", "La 0.44 -1.15 -0.18 0.01", "O -0.40 2.55 0.15 0.06", "Al 0.47 1.32 -1.74 0.00", "Al 0.61 1.29 1.79 0.03", "Al -1.97 0.06 1.07 0.06", "O 2.54 -1.55 0.16 0.01", "O -0.55 -3.09 0.14 0.00", "O 2.10 1.26 0.24 0.13", "O 1.31 -0.14 -2.21 0.00", "O -1.00 -1.44 -2.12 0.00", "O -1.23 1.47 -2.21 0.01", "Al -1.98 2.74 -0.81 0.01", "O -1.14 1.22 2.43 0.00", "O -1.05 -1.30 2.17 0.00"]}, "spin_on_all_atoms_by_element": {"HSE06": {"Al": 0.11, "C": 0.6, "La": 0.01, "O": 0.28}, "DD-PBE0": {"Al": 0.11, "C": 0.61, "La": 0.01, "O": 0.27}, "r²SCAN": {"Al": 0.1, "C": 0.59, "La": 0.01, "O": 0.29}, "PBEsol": {"Al": 0.11, "C": 0.54, "La": 0.02, "O": 0.32}}, "isotopes": {"¹³C": {"I": "1/2", "γ/2π_MHz/T": 10.708, "natural_abundance_percent": 1.07, "tests_on_radicals": {"with s-like spin": {"all_electron_a_in_HSE06_MHz": 288, "VASP's_error_percent": {"HSE06": 1, "r²SCAN": 9, "PBEsol": 5}}, "with pure p spin": {"all_electron_a_in_HSE06_MHz": 83.2, "VASP's_error_percent": {"HSE06": 5, "r²SCAN": 40, "PBEsol": 19}}, "VASP's_error_in_b_in_HSE06_percent": 3}}, "¹³⁹La": {"I": "7/2", "γ/2π_MHz/T": 6.061, "Q_barn": 0.2, "natural_abundance_percent": 99.91, "tests_on_radicals": {"with pure d spin": "none", "with s-like spin": {"all_electron_a_in_HSE06_MHz": 2920, "VASP's_error_percent": {"HSE06": -8, "r²SCAN": -11, "PBEsol": -17}}, "VASP's_error_in_b_in_HSE06_percent": -2}}, "¹⁷O": {"I": "5/2", "γ/2π_MHz/T": -5.774, "Q_barn": -0.0256, "natural_abundance_percent": 0.038, "tests_on_radicals": {"with s-like spin": {"all_electron_a_in_HSE06_MHz": -275, "VASP's_error_percent": {"HSE06": 3, "r²SCAN": 15, "PBEsol": 6}}, "with pure p spin": {"all_electron_a_in_HSE06_MHz": -58.8, "VASP's_error_percent": {"HSE06": 5, "r²SCAN": 69, "PBEsol": 19}}, "VASP's_error_in_b_in_HSE06_percent": 2}}, "²⁷Al": {"I": "5/2", "γ/2π_MHz/T": 11.103, "Q_barn": 0.1466, "natural_abundance_percent": 100.0, "tests_on_radicals": {"with s-like spin": {"all_electron_a_in_HSE06_MHz": 640, "VASP's_error_percent": {"HSE06": -1, "r²SCAN": -5, "PBEsol": 0}}, "with pure p spin": {"all_electron_a_in_HSE06_MHz": -118, "VASP's_error_percent": {"HSE06": 4, "r²SCAN": 11, "PBEsol": -4}}, "VASP's_error_in_b_in_HSE06_percent": 0}}}, "about_the_shells": "No symmetry was imposed on the runs. The approximate point group has those of the crystal's operations that keep the nearby atoms within 0.07 Å (0.2 Å in a flexible network, if its bonds match), and the main spins and their couplings within 15%, in HSE06 or on a mesh if one was run. Spins and tensors are averaged over it, since the supercell and its k-point often have less symmetry than the defect. Where they split like nuclei by more than that, the group found is too low. A shell is the nuclei of one element that lie about as far from the defect's middle and whose principal values match within about 5% of the largest, by symmetry or by chance. Its values are their mean, and its place, neighbours and axis are those of one of them. Only the defect's own atoms, those with the most spin and the most strongly coupled are given, and none that lies nearly as close to the defect's image in the next cell. The values are for one frozen structure, whose spin can be gathered on fewer atoms than ESR finds. A real centre that hops or tunnels between like distortions shows their average, and one on another of the host's sites may differ.", "approximate_point_group": "C1", "shells": [{"nucleus": "¹³C", "count": 1, "role": "the defect's own and the one with the most spin in HSE06", "place_Å": "-0.24 1.11 0.05", "neighbours": "1 O at 1.45 Å, 3 Al at 1.94 to 2.26 Å and 1 La at 2.38 Å", "spin_on_each_atom": {"HSE06": 0.596, "DD-PBE0": 0.609, "r²SCAN": 0.593, "PBEsol": 0.542}, "spin_in_its_sphere_in_HSE06": {"s": 0.019, "p": 0.335}, "isotropic_a_MHz": {"HSE06": 54.3, "DD-PBE0": 58.2, "r²SCAN": 109, "PBEsol": 42.5}, "core's_part_of_a_in_HSE06_MHz": -71.3, "axial_b_MHz": {"HSE06": 62.8, "DD-PBE0": 63.9, "r²SCAN": 65.2, "PBEsol": 56.3}, "principal_values_in_HSE06_MHz": [180, -10.9, -6.26], "axis_of_b_in_HSE06": "0.98 0.07 0.18"}, {"nucleus": "¹³⁹La", "count": 1, "role": "the defect's own", "place_Å": "0.44 -1.15 -0.18", "from_the_nearest_atom_with_the_most_spin_Å": 2.38, "neighbours": "9 O at 2.16 to 2.99 Å and 1 C at 2.38 Å", "spin_on_each_atom": {"HSE06": 0.013, "DD-PBE0": 0.011, "r²SCAN": 0.013, "PBEsol": 0.022}, "spin_in_its_sphere_in_HSE06": {"p": 0.003, "d": -0.001, "f": 0.007}, "isotropic_a_MHz": {"HSE06": -27.7, "DD-PBE0": -30.4, "r²SCAN": -25.9, "PBEsol": -19.1}, "axial_b_MHz": {"HSE06": 15.7, "DD-PBE0": 15.6, "r²SCAN": 16.5, "PBEsol": 16.8}, "principal_values_in_HSE06_MHz": [-47.6, -39.2, 3.67], "axis_of_b_in_HSE06": "0.88 0.46 0.10"}, {"nucleus": "¹⁷O", "count": 1, "place_Å": "2.10 1.26 0.24", "from_the_nearest_atom_with_the_most_spin_Å": 2.35, "neighbours": "3 Al at 1.82 to 2.14 Å", "spin_on_each_atom": {"HSE06": 0.126, "DD-PBE0": 0.122, "r²SCAN": 0.128, "PBEsol": 0.141}, "spin_in_its_sphere_in_HSE06": {"s": 0.011, "p": 0.105}, "isotropic_a_MHz": {"HSE06": -88.7, "DD-PBE0": -91.1, "r²SCAN": -92.7, "PBEsol": -78.8}, "core's_part_of_a_in_HSE06_MHz": 16.6, "axial_b_MHz": {"HSE06": -20.9, "DD-PBE0": -20.4, "r²SCAN": -21.2, "PBEsol": -22.2}, "principal_values_in_HSE06_MHz": [-131, -68.1, -67.5], "axis_of_b_in_HSE06": "0.98 0.18 0.10", "quadrupole_coupling_eQVzz/h_MHz": {"HSE06": 2.5, "DD-PBE0": 2.49, "r²SCAN": 2.38, "PBEsol": 2.39}, "η_in_HSE06": 0.54}, {"nucleus": "²⁷Al", "count": 1, "place_Å": "0.61 1.29 1.79", "from_the_nearest_atom_with_the_most_spin_Å": 1.94, "neighbours": "4 O at 1.75 to 2.14 Å and 1 C at 1.94 Å", "spin_on_each_atom": {"HSE06": 0.032, "DD-PBE0": 0.032, "r²SCAN": 0.03, "PBEsol": 0.03}, "spin_in_its_sphere_in_HSE06": {"s": 0.009, "p": 0.015, "d": 0.007}, "isotropic_a_MHz": {"HSE06": 84.0, "DD-PBE0": 85.3, "r²SCAN": 80.9, "PBEsol": 81.3}, "axial_b_MHz": {"HSE06": 8.24, "DD-PBE0": 8.46, "r²SCAN": 7.86, "PBEsol": 7.34}, "principal_values_in_HSE06_MHz": [101, 76.1, 75.5], "axis_of_b_in_HSE06": "0.35 0.15 0.93", "quadrupole_coupling_eQVzz/h_MHz": {"HSE06": -9.76, "DD-PBE0": -9.83, "r²SCAN": -9.56, "PBEsol": -9.57}, "η_in_HSE06": 0.97}, {"nucleus": "²⁷Al", "count": 1, "place_Å": "-1.97 0.06 1.07", "from_the_nearest_atom_with_the_most_spin_Å": 2.26, "neighbours": "5 O at 1.83 to 1.98 Å and 1 C at 2.26 Å", "spin_on_each_atom": {"HSE06": 0.059, "DD-PBE0": 0.059, "r²SCAN": 0.056, "PBEsol": 0.059}, "spin_in_its_sphere_in_HSE06": {"s": 0.008, "p": 0.016, "d": 0.008}, "isotropic_a_MHz": {"HSE06": 68.6, "DD-PBE0": 67.5, "r²SCAN": 68.0, "PBEsol": 76.5}, "axial_b_MHz": {"HSE06": 8.15, "DD-PBE0": 8.2, "r²SCAN": 7.89, "PBEsol": 7.81}, "principal_values_in_HSE06_MHz": [84.9, 60.7, 60.1], "axis_of_b_in_HSE06": "0.82 0.23 -0.53", "quadrupole_coupling_eQVzz/h_MHz": {"HSE06": -2.94, "DD-PBE0": -3.01, "r²SCAN": -2.8, "PBEsol": -2.72}, "η_in_HSE06": 0.6}, {"nucleus": "¹⁷O", "count": 1, "place_Å": "-2.83 1.36 0.12", "from_the_nearest_atom_with_the_most_spin_Å": 2.6, "neighbours": "4 Al at 1.83 to 1.97 Å", "spin_on_each_atom": {"HSE06": 0.043, "DD-PBE0": 0.042, "r²SCAN": 0.044, "PBEsol": 0.047}, "spin_in_its_sphere_in_HSE06": {"s": 0.003, "p": 0.032}, "isotropic_a_MHz": {"HSE06": -24.2, "DD-PBE0": -25.1, "r²SCAN": -26.7, "PBEsol": -20.6}, "core's_part_of_a_in_HSE06_MHz": 5.3, "axial_b_MHz": {"HSE06": -7.02, "DD-PBE0": -6.94, "r²SCAN": -7.46, "PBEsol": -7.35}, "principal_values_in_HSE06_MHz": [-38.2, -17.2, -17.1], "axis_of_b_in_HSE06": "0.89 -0.45 -0.06", "quadrupole_coupling_eQVzz/h_MHz": {"HSE06": 2.53, "DD-PBE0": 2.53, "r²SCAN": 2.42, "PBEsol": 2.39}, "η_in_HSE06": 0.89}, {"nucleus": "¹⁷O", "count": 1, "place_Å": "-0.40 2.55 0.15", "from_the_nearest_atom_with_the_most_spin_Å": 1.45, "neighbours": "1 C at 1.45 Å and 2 Al at 1.86 to 1.98 Å", "spin_on_each_atom": {"HSE06": 0.063, "DD-PBE0": 0.062, "r²SCAN": 0.064, "PBEsol": 0.065}, "spin_in_its_sphere_in_HSE06": {"s": 0.001, "p": 0.044}, "isotropic_a_MHz": {"HSE06": -7.75, "DD-PBE0": -8.75, "r²SCAN": -16.9, "PBEsol": -2.61}, "core's_part_of_a_in_HSE06_MHz": 8.26, "axial_b_MHz": {"HSE06": -11.9, "DD-PBE0": -11.9, "r²SCAN": -11.3, "PBEsol": -11.7}, "principal_values_in_HSE06_MHz": [-31.6, 5.1, 3.22], "axis_of_b_in_HSE06": "0.98 -0.14 0.11", "quadrupole_coupling_eQVzz/h_MHz": {"HSE06": -8.53, "DD-PBE0": -8.64, "r²SCAN": -8.48, "PBEsol": -7.95}, "η_in_HSE06": 0.81}, {"nucleus": "²⁷Al", "count": 1, "place_Å": "-1.98 2.74 -0.81", "from_the_nearest_atom_with_the_most_spin_Å": 2.53, "neighbours": "6 O at 1.83 to 2.03 Å", "spin_on_each_atom": {"HSE06": 0.005, "DD-PBE0": 0.005, "r²SCAN": 0.005, "PBEsol": 0.006}, "spin_in_its_sphere_in_HSE06": {"s": 0.002, "p": 0.001, "d": 0.001}, "isotropic_a_MHz": {"HSE06": 17.2, "DD-PBE0": 16.4, "r²SCAN": 17.6, "PBEsol": 21.1}, "axial_b_MHz": {"HSE06": 1.41, "DD-PBE0": 1.38, "r²SCAN": 1.42, "PBEsol": 1.53}, "principal_values_in_HSE06_MHz": [20.0, 16.1, 15.4], "axis_of_b_in_HSE06": "0.80 -0.22 0.55", "quadrupole_coupling_eQVzz/h_MHz": {"HSE06": 2.13, "DD-PBE0": 2.15, "r²SCAN": 2.04, "PBEsol": 2.03}, "η_in_HSE06": 0.97}], "agreement_between_methods": {"about": "Each is against HSE06. The overlap is 1 − Σ|s − s′|/Σ(|s| + |s′|) over all atoms, and is 1 where their spins are the same. The counts and the mean are over the shells above that have a principal value of 5 MHz or more in HSE06, and the mean is of the changes' sizes, in the principal value whose axis lies nearest to that of HSE06's largest.", "DD-PBE0": {"overlap_of_the_atoms'_spins": 0.99, "shells_with_the_same_sign_of_a": "8 of 8", "same_strongest_shell": true, "mean_change_in_the_largest_principal_value_percent": 3}, "r²SCAN": {"overlap_of_the_atoms'_spins": 0.99, "shells_with_the_same_sign_of_a": "8 of 8", "same_strongest_shell": true, "mean_change_in_the_largest_principal_value_percent": 10}, "PBEsol": {"overlap_of_the_atoms'_spins": 0.94, "shells_with_the_same_sign_of_a": "8 of 8", "same_strongest_shell": true, "mean_change_in_the_largest_principal_value_percent": 12}}, "host_crystal": {"space_group": "R-3c", "primitive_cell_Å": ["-4.7596 0.0000 0.0000", "2.3798 -4.1219 0.0000", "-2.3798 1.3740 4.3321"], "supercell_matrix": [[-2, -3, -1], [0, 2, -1], [3, 0, -1]], "nearest_image_Å": 12.7}, "run_times": ["a rough start in PBEsol or PBEsol+U, an HSE06 relaxation, and the couplings in HSE06 and then in the three other methods, in VASP (190 atoms): 8,124 s on 16 vCPUs (AMD EPYC)."]}